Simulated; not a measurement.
{"material": "amorphous SiO₂/largely crystalline HfO₂ with an oxide layer of 50% Sn and 50% W, at 10.9×10¹⁴ cations/cm²", "family": "thinner and thicker dipole layers between amorphous silica and largely crystalline hafnia", "design": {"dopant": "W", "codopant": "Sn", "share": 50, "cations": 12}, "added_cations_1e14_per_cm2": {"Sn": 5.44, "W": 5.44}, "method": "Learned potentials made this structure. NEP89 quenched the two films, and PET-MAD relaxed them, and then, with every mass set to 25 u, melted the middle of the stack at 5000 K, held it at 3200 K for 4.5 ps, cooled it to 1400 K in 9 ps and then to 100 K, and relaxed it. r²SCAN at 500 eV (PAW, Γ point, dipole correction) then relaxed it for up to 12 steps, towards 0.12 eV/Å. Atoms tagged 0 stayed where the potentials put them, and those tagged 2 moved as one body. The undoped stacks' and crystalline oxides' values were calculated beforehand in the DFT code, with the same PAW files. A threshold shift is the vacuum step of a blank, which is the same stack with a layer of HfO₂, less this stack's. The blank's layer has as many cations as this one. What HSE06 adds to the blank is taken from a blank with eight. No cell was tested for whether bonds still join the silica to the hafnia.", "check_against_measurements": "At this dose the method failed its check. With La, Al and Y, mean shifts from the blank were 0.37 V off, where predicting no shift gives 0.29, though the three came out in the measured order. From the stack with no layer, which wasn't the check's zero, they were 0.20 V off. The measured values were interpolated or scaled from other doses, and the other elements and quantities are unchecked at this one. No measured shift was compared for Sn. No measured shift was compared for W.", "limits": "There is no silicon channel, gate metal or fixed charge, and the layer was put at the interface by hand. The potentials have no explicit long-range electrostatics. PET-MAD's energies favour large dipoles more than r²SCAN's do, so it probably exaggerates differences between layers. The slab's free faces can set its gap. The melt's height is fixed by an assumed volume for each oxide, which the added thickness mostly repeats.", "note": "This is one small glass. Its step scatters from glass to glass by 0.6 to 1.2 V, depending on the layer, so only the mean of many is a prediction. A state's shares are as the DFT code divides it among the atoms, and another division would give other shares.", "zero_of_the_shifts": "The blank only adds HfO₂ to HfO₂, which should shift nothing, yet its vacuum step lies 0.41 ± 0.05 V from that of the stack with no layer, for an unknown cause. So the zero of these shifts is unsure by about that much, and those from the blank were mostly more negative than the measured ones.", "threshold_shift_of_all_cells_V": {"mean": -0.424, "standard_error": 0.084, "cells": 115, "mean_from_the_stack_with_no_layer": -0.031}, "r2SCAN": {"vacuum_step_hafnia_less_silica_eV": -1.681, "slab_gap_eV": 0.898, "highest_filled_state_shares": {"O": 0.93, "Si": 0.07, "Hf": 0.0, "Sn": 0.0, "W": 0.0}, "lowest_empty_state_shares": {"O": 0.5, "Si": 0.01, "Hf": 0.01, "Sn": 0.32, "W": 0.16}, "threshold_shift_V": -0.234, "largest_force_left_eV_per_angstrom": 2.309, "dopants": {"Sn": {"effective_coordination_number": 4.89, "oxygen_bond_angstrom": 2.026, "share_of_its_oxygens_on_Si": 0.48, "share_of_its_oxygens_on_Hf": 0.07}, "W": {"effective_coordination_number": 4.55, "oxygen_bond_angstrom": 1.835, "share_of_its_oxygens_on_Si": 0.08, "share_of_its_oxygens_on_Hf": 0.35}}, "Si_O_Si_bridges": 38, "oxygens_on_one_Si": 19, "O_O_bonds": 0}, "structure_from_the_learned_potentials": {"cell_angstrom": [10.5, 10.5, 32.0], "elements": "O Si Si Si O O O Si O O O Si Si O Si O Si Si Si O Si O O Si O O O Si Si O O O O O Si O O Si O O Si O O O O Si O O Si O O O O Si O Si O O O Si Si O O Si O O O O O O O O O O O O O O O Hf O O O Hf O O O Hf O O Hf O Hf O O O O Hf O O O Hf O O Hf O O Hf Hf Hf O O O Hf O Hf O O O O O Hf Hf Hf Hf O O O Hf Hf O O Hf O O O Hf Hf Hf O Hf O O O Sn W O O Sn O O W O O Sn O Sn O O O O W O O Sn O W O O W W O O O Sn O O O O O O O O O O O", "tags": "001111000001101110010001101001100011101001111100110101001111100011011110122121111112121212212111211222211221211221212212121221111222122211212221111111111111111111111111111111111111111111", "positions_angstrom": [[3.377, 3.662, 6.062], [4.443, 4.417, 7.046], [7.32, 6.696, 9.166], [0.992, 10.035, 13.329], [7.488, 5.842, 10.527], [1.983, 6.471, 11.703], [4.053, 10.207, 8.511], [3.452, 9.07, 7.508], [10.32, 10.194, 5.876], [0.429, 7.787, 7.159], [9.6, 4.135, 7.373], [1.833, 8.191, 15.491], [5.541, 0.35, 8.431], [0.727, 4.237, 5.418], [4.518, 8.403, 13.871], [7.032, 1.422, 11.583], [0.969, 7.718, 11.51], [1.226, 7.245, 8.507], [0.24, 4.218, 8.492], [3.263, 5.019, 13.424], [5.361, 7.169, 6.99], [0.87, 9.965, 8.33], [9.397, 2.346, 5.385], [7.902, 9.441, 10.004], [0.74, 1.327, 10.167], [4.699, 8.564, 6.604], [5.897, 1.477, 7.483], [9.644, 3.925, 5.787], [10.428, 0.563, 9.006], [1.61, 9.053, 12.158], [9.091, 10.46, 9.645], [4.219, 6.012, 6.923], [7.773, 5.666, 8.018], [6.551, 6.678, 5.998], [0.826, 2.788, 10.885], [4.942, 2.722, 10.687], [10.342, 3.737, 9.964], [0.819, 9.331, 6.83], [0.209, 2.759, 12.382], [2.749, 7.837, 8.346], [1.814, 3.294, 6.265], [8.236, 8.023, 9.298], [10.102, 0.104, 12.792], [0.768, 9.206, 14.754], [7.037, 6.601, 12.919], [3.464, 6.025, 12.196], [6.019, 4.172, 6.653], [0.948, 5.666, 8.603], [5.982, 2.594, 11.96], [6.51, 10.017, 9.365], [9.992, 1.498, 7.752], [10.139, 7.388, 12.383], [1.41, 1.772, 5.854], [3.855, 3.822, 10.18], [2.364, 9.515, 6.38], [7.235, 5.285, 6.508], [5.637, 7.9, 14.951], [2.363, 3.322, 10.674], [0.67, 7.832, 9.925], [7.509, 2.563, 19.589], [7.602, 5.351, 12.098], [4.112, 3.984, 8.571], [5.928, 7.349, 8.518], [10.37, 1.303, 6.171], [5.149, 2.283, 13.309], [2.108, 0.689, 13.528], [1.483, 3.366, 7.863], [6.682, 4.036, 12.18], [7.759, 9.246, 11.585], [9.03, 4.904, 12.834], [4.134, 5.252, 10.923], [8.346, 4.826, 5.392], [9.994, 8.286, 17.271], [3.322, 5.375, 24.798], [10.321, 0.124, 24.795], [1.461, 1.529, 22.958], [6.821, 7.902, 24.607], [5.045, 3.947, 22.345], [7.571, 3.879, 20.552], [3.41, 7.983, 22.464], [5.037, 6.81, 23.029], [3.286, 1.5, 21.086], [7.053, 10.171, 17.393], [10.322, 3.901, 26.183], [10.279, 10.128, 21.523], [8.57, 2.607, 26.555], [10.29, 4.424, 20.911], [1.572, 1.238, 25.077], [7.016, 6.737, 20.99], [5.071, 7.86, 26.563], [3.322, 3.899, 26.18], [9.004, 6.163, 18.749], [5.074, 1.236, 25.077], [3.442, 9.471, 20.494], [1.51, 6.744, 22.937], [8.595, 1.56, 22.663], [3.32, 2.648, 24.594], [8.376, 0.078, 21.171], [5.178, 1.446, 22.931], [1.576, 5.047, 26.614], [3.322, 0.121, 24.792], [8.572, 6.493, 25.095], [1.571, 2.607, 26.548], [10.176, 7.066, 21.035], [1.432, 5.725, 21.091], [8.572, 10.304, 26.611], [10.323, 5.377, 24.802], [6.681, 8.028, 22.422], [10.321, 9.156, 26.19], [1.685, 0.09, 21.058], [1.755, 4.089, 22.444], [5.072, 2.606, 26.549], [10.314, 2.652, 24.596], [8.573, 5.595, 21.334], [5.072, 5.046, 26.613], [10.283, 8.36, 22.612], [10.313, 7.904, 24.608], [8.569, 7.861, 26.569], [6.656, 9.584, 20.884], [6.82, 2.65, 24.595], [3.025, 2.76, 14.982], [8.571, 1.24, 25.08], [6.792, 3.022, 22.467], [5.074, 6.488, 25.091], [6.823, 3.899, 26.183], [8.629, 6.75, 23.033], [4.936, 9.3, 22.605], [6.547, 1.753, 20.747], [4.99, 0.264, 21.157], [3.322, 9.155, 26.186], [6.824, 5.375, 24.799], [1.573, 10.302, 26.608], [10.406, 2.955, 22.437], [5.071, 10.302, 26.609], [1.569, 7.86, 26.561], [8.574, 5.048, 26.615], [2.807, 8.035, 18.936], [3.385, 2.882, 22.532], [6.822, 9.154, 26.189], [0.578, 1.997, 20.573], [1.572, 6.49, 25.091], [6.823, 0.122, 24.795], [3.32, 7.9, 24.606], [1.103, 9.124, 19.517], [7.483, 7.861, 14.324], [1.062, 3.058, 19.101], [6.779, 5.599, 17.086], [0.787, 4.456, 14.201], [10.245, 6.194, 13.945], [8.307, 2.082, 13.797], [8.914, 6.877, 15.225], [9.802, 3.01, 14.11], [4.518, 8.931, 17.932], [2.248, 4.229, 19.771], [8.53, 4.628, 17.375], [9.033, 4.087, 15.528], [8.138, 0.288, 12.791], [10.118, 3.616, 18.174], [4.153, 6.449, 18.406], [8.394, 9.198, 22.731], [1.871, 1.824, 18.231], [5.29, 10.437, 17.498], [1.164, 6.656, 19.057], [1.765, 9.256, 22.585], [9.139, 0.068, 17.62], [3.211, 8.604, 14.772], [4.987, 5.298, 17.354], [1.432, 6.673, 15.007], [3.051, 6.921, 20.788], [10.087, 7.739, 18.908], [2.499, 4.423, 15.125], [4.564, 0.674, 16.022], [2.116, 8.284, 17.059], [4.736, 3.752, 18.022], [3.934, 0.998, 14.092], [8.97, 9.12, 19.499], [4.874, 9.891, 13.329], [4.287, 7.348, 12.651], [1.878, 4.405, 16.763], [8.559, 4.108, 22.82], [4.999, 0.854, 18.964], [7.407, 3.081, 18.075], [4.136, 5.333, 15.756], [7.845, 9.764, 14.444], [8.631, 1.365, 19.528], [0.169, 1.931, 15.09]]}, "structure_after_r2SCAN": {"cell_angstrom": [10.5, 10.5, 32.0], "elements": "O Si Si Si O O O Si O O O Si Si O Si O Si Si Si O Si O O Si O O O Si Si O O O O O Si O O Si O O Si O O O O Si O O Si O O O O Si O Si O O O Si Si O O Si O O O O O O O O O O O O O O O Hf O O O Hf O O O Hf O O Hf O Hf O O O O Hf O O O Hf O O Hf O O Hf Hf Hf O O O Hf O Hf O O O O O Hf Hf Hf Hf O O O Hf Hf O O Hf O O O Hf Hf Hf O Hf O O O Sn W O O Sn O O W O O Sn O Sn O O O O W O O Sn O W O O W W O O O Sn O O O O O O O O O O O", "tags": "001111000001101110010001101001100011101001111100110101001111100011011110122121111112121212212111211222211221211221212212121221111222122211212221111111111111111111111111111111111111111111", "positions_angstrom": [[3.377, 3.662, 6.062], [4.443, 4.417, 7.046], [7.374, 6.797, 9.079], [1.027, 10.292, 12.95], [7.591, 6.14, 10.529], [2.11, 6.744, 11.59], [4.053, 10.207, 8.511], [3.452, 9.07, 7.508], [10.32, 10.194, 5.876], [0.429, 7.787, 7.159], [9.6, 4.135, 7.373], [1.956, 8.473, 15.04], [5.499, 0.411, 8.488], [0.727, 4.237, 5.418], [4.644, 8.642, 13.347], [7.104, 1.538, 11.32], [0.975, 7.88, 11.383], [1.226, 7.245, 8.507], [0.24, 4.218, 8.492], [3.412, 5.378, 13.269], [5.361, 7.169, 6.99], [0.87, 9.965, 8.33], [9.397, 2.346, 5.385], [7.911, 9.461, 9.923], [0.78, 1.364, 10.137], [4.699, 8.564, 6.604], [5.777, 1.705, 7.746], [9.644, 3.925, 5.787], [10.428, 0.563, 9.006], [1.559, 9.326, 11.757], [9.103, 10.522, 9.725], [4.219, 6.012, 6.923], [7.773, 5.666, 8.018], [6.551, 6.678, 5.998], [0.863, 2.817, 10.843], [4.903, 2.759, 10.67], [10.335, 3.746, 9.972], [0.819, 9.331, 6.83], [0.336, 2.842, 12.399], [2.749, 7.837, 8.346], [1.814, 3.294, 6.265], [8.294, 8.134, 9.09], [10.106, 0.405, 12.573], [0.875, 9.457, 14.337], [7.2, 6.445, 13.096], [3.611, 6.279, 11.94], [6.019, 4.172, 6.653], [0.948, 5.666, 8.603], [6.099, 2.722, 11.772], [6.524, 10.04, 9.311], [9.992, 1.498, 7.752], [10.228, 7.553, 12.37], [1.41, 1.772, 5.854], [3.847, 3.867, 10.139], [2.364, 9.515, 6.38], [7.235, 5.285, 6.508], [5.721, 8.29, 14.516], [2.378, 3.394, 10.696], [0.54, 7.837, 9.846], [7.698, 3.528, 18.718], [7.767, 5.431, 11.975], [4.112, 3.984, 8.571], [5.928, 7.349, 8.518], [10.37, 1.303, 6.171], [5.398, 2.443, 13.202], [2.134, 0.974, 13.122], [1.483, 3.366, 7.863], [6.857, 4.12, 11.898], [7.737, 9.237, 11.521], [9.269, 4.975, 12.537], [4.174, 5.331, 10.767], [8.346, 4.826, 5.392], [10.16, 9.464, 16.645], [3.484, 6.418, 24.016], [10.483, 1.166, 24.013], [1.652, 2.562, 22.153], [6.982, 8.945, 23.826], [5.248, 4.978, 21.492], [7.882, 4.856, 19.627], [3.593, 9.074, 21.752], [5.202, 7.87, 22.244], [3.497, 2.527, 20.309], [7.422, 11.188, 16.581], [10.484, 4.944, 25.402], [10.471, 11.201, 20.739], [8.732, 3.65, 25.773], [10.474, 5.59, 20.314], [1.733, 2.28, 24.296], [7.12, 7.748, 20.18], [5.232, 8.902, 25.781], [3.484, 4.942, 25.399], [9.254, 7.204, 18.094], [5.235, 2.279, 24.296], [3.617, 10.488, 19.776], [1.623, 7.817, 22.156], [8.76, 2.607, 21.89], [3.482, 3.691, 23.812], [8.546, 1.081, 20.439], [5.364, 2.499, 22.129], [1.737, 6.09, 25.833], [3.483, 1.164, 24.01], [8.733, 7.536, 24.313], [1.732, 3.65, 25.766], [10.284, 8.234, 20.236], [1.651, 6.67, 20.448], [8.734, 11.346, 25.83], [10.484, 6.42, 24.02], [6.846, 9.033, 21.645], [10.482, 10.199, 25.408], [1.835, 1.231, 20.315], [1.945, 5.13, 21.792], [5.233, 3.648, 25.768], [10.476, 3.695, 23.815], [8.696, 6.656, 20.546], [5.234, 6.089, 25.831], [10.485, 9.457, 21.868], [10.474, 8.946, 23.827], [8.73, 8.903, 25.788], [6.818, 10.58, 20.104], [6.982, 3.693, 23.813], [3.152, 2.956, 14.669], [8.733, 2.283, 24.298], [6.971, 4.032, 21.679], [5.235, 7.531, 24.309], [6.985, 4.942, 25.401], [8.778, 7.798, 22.222], [5.13, 10.373, 21.884], [6.816, 2.715, 19.912], [5.171, 1.27, 20.417], [3.483, 10.198, 25.405], [6.985, 6.418, 24.018], [1.734, 11.345, 25.827], [10.543, 4.034, 21.707], [5.232, 11.345, 25.828], [1.73, 8.903, 25.78], [8.735, 6.091, 25.834], [3.112, 8.926, 18.361], [3.601, 3.923, 21.743], [6.983, 10.197, 25.407], [0.629, 3.114, 19.907], [1.733, 7.532, 24.31], [6.984, 1.165, 24.013], [3.481, 8.943, 23.824], [1.315, 9.962, 18.817], [7.599, 8.093, 14.056], [1.363, 3.946, 18.323], [6.916, 6.591, 16.716], [1.001, 4.551, 14.05], [10.354, 6.232, 13.819], [8.323, 2.389, 13.515], [9.032, 7.121, 15.094], [9.838, 3.147, 13.986], [5.068, 9.507, 17.57], [2.47, 5.04, 19.227], [8.718, 5.636, 16.804], [9.27, 4.555, 15.057], [8.174, 0.442, 12.519], [10.261, 4.616, 17.696], [4.153, 7.165, 17.808], [8.57, 10.242, 21.934], [1.852, 2.347, 17.794], [5.627, 11.028, 16.904], [1.373, 7.51, 18.384], [1.938, 10.339, 21.822], [9.412, 0.851, 17.11], [3.221, 8.561, 14.055], [5.226, 5.986, 17.089], [1.428, 6.906, 14.94], [3.27, 7.899, 20.127], [10.422, 8.697, 18.3], [2.722, 4.621, 14.867], [4.574, 0.856, 15.498], [2.405, 9.021, 16.481], [5.208, 4.651, 18.212], [3.981, 1.219, 13.616], [9.168, 10.182, 18.795], [4.874, 10.154, 12.817], [4.603, 7.54, 12.143], [2.075, 4.602, 16.553], [8.62, 5.171, 22.024], [5.214, 1.672, 18.15], [7.564, 3.977, 17.177], [4.35, 5.438, 15.55], [8.005, 9.972, 14.209], [8.841, 2.287, 18.585], [-0.347, 2.002, 15.413]]}, "run_times": ["melt and quench of 2 cells with the learned potential PET-MAD, 64 runs (186 atoms): 2,515 to 9,291 s each on 4 vCPUs (AMD EPYC, Intel Xeon).", "r²SCAN relaxation, 127 runs (186 atoms): 167 to 864 s each on 16 vCPUs (AMD EPYC, Intel Xeon).", "HSE06 single point, 4 runs (186 atoms): 613 to 890 s each on 16 vCPUs (AMD EPYC)."]}